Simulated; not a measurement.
{"formula": "Zr2NiPdSn2", "space_group": "Pm", "property": "orbital make-up of the electronic states", "method": {"name": "r²SCAN, with Löwdin's projections of the states", "program": "our DFT code", "known_error": "In our tests on 61 crystals, our DFT code and VASP agreed within 0.05 eV on a centre and 1 point on a share nine times in ten, but another choice of orbitals often changes a share by 10 to 60% of itself, and typically moves a centre by 0.1 eV, or by 0.3 for an early metal's d and 0.7 for a metal's p."}, "notes": ["Our DFT code projects the states on free atoms' orbitals, made orthogonal by Löwdin's method, and our own script averages over energy, so counts and shares are approximate.", "A shell's centre is the mean energy of the middle 80% of its filled states, over all its element's atoms, and its marks are the means around their 10% and 90% points. Its count includes its share of the bonds, so a formally empty shell has one too.", "Energies are from the valence-band top, and states are counted down to −12 eV, or −17 for Zr 4d, Sn 5s and Sn 5p. A shell may have gaps between its marks, so its centre is a mean and needn't be a level. Weight in a distant band can pull a mark far out, and the centre too.", "The shares of the highest filled and the lowest empty state are means over any states that are degenerate with them. Those within 0.3 eV can differ, since a flatter band nearby can outweigh that state.", "The rest of the states lies in shells that aren't named, such as most elements' outer s, or in no orbital, as between the atoms. Most metals' empty p shells aren't projected on, so their neighbours' counts and shares take in part of that weight.", "These states are calculated without spin–orbit coupling, which would split Sn 5p.", "The remaining notes are on the crystal's structure and ground state.", "In an intermetallic compound, boride, carbide or silicide of a transition metal, the gap in r²SCAN can be too wide as well as too narrow."], "structure": {"cell": {"a": 7.651, "b": 4.408, "c": 14.629, "beta": 99.86}, "sites": [["Zr", "1a", 0, 0, 0], ["Zr", "1a", 0.2418, 0, 0.7486], ["Zr", "1a", 0.4896, 0, 0.4895], ["Zr", "1a", 0.7511, 0, 0.2488], ["Zr", "1b", 0.2361, 0.5, 0.2468], ["Zr", "1b", 0.4826, 0.5, 0.9946], ["Zr", "1b", 0.7398, 0.5, 0.7447], ["Zr", "1b", 0.9898, 0.5, 0.4891], ["Ni", "1a", 0.0559, 0, 0.1852], ["Ni", "1a", 0.3019, 0, 0.9342], ["Ni", "1a", 0.8049, 0, 0.43], ["Ni", "1b", 0.3021, 0.5, 0.4294], ["Pd", "1a", 0.5522, 0, 0.6812], ["Pd", "1b", 0.0531, 0.5, 0.682], ["Pd", "1b", 0.5551, 0.5, 0.1842], ["Pd", "1b", 0.8046, 0.5, 0.9346], ["Sn", "1a", 0.1186, 0, 0.3701], ["Sn", "1a", 0.3619, 0, 0.1207], ["Sn", "1a", 0.6102, 0, 0.8729], ["Sn", "1a", 0.8644, 0, 0.6132], ["Sn", "1b", 0.1211, 0.5, 0.8729], ["Sn", "1b", 0.3623, 0.5, 0.6129], ["Sn", "1b", 0.6169, 0.5, 0.3729], ["Sn", "1b", 0.8735, 0.5, 0.1239]], "relaxed_in": "r²SCAN", "starting_structure": "a calculated one from the Open Quantum Materials Database"}, "values": {"filled_shells": {"Zr 4d": {"electrons_per_atom": 3.0, "centre_eV": -2.05, "lower_mark_eV": -5.4, "upper_mark_eV": -0.5}, "Ni 3d": {"electrons_per_atom": 8.8, "centre_eV": -2.13, "lower_mark_eV": -3.0, "upper_mark_eV": -1.1}, "Pd 4d": {"electrons_per_atom": 9.2, "centre_eV": -3.9, "lower_mark_eV": -4.7, "upper_mark_eV": -2.6}, "Sn 5s": {"electrons_per_atom": 1.4, "centre_eV": -7.69, "lower_mark_eV": -8.7, "upper_mark_eV": -3.8}, "Sn 5p": {"electrons_per_atom": 3.1, "centre_eV": -2.5, "lower_mark_eV": -4.7, "upper_mark_eV": -0.7}}, "shares_within_0.3_eV_of_the_valence_band_top_percent": {"Zr 4d": 74, "Sn 5p": 15, "Ni 3d": 3, "Pd 4d": 1, "the rest": 6}, "shares_within_0.3_eV_of_the_conduction_band_bottom_percent": {"Zr 4d": 49, "Ni 3d": 23, "Sn 5p": 18, "Pd 4d": 7, "the rest": 3}, "shares_of_the_highest_filled_state_percent": {"Zr 4d": 82, "Sn 5p": 8, "Ni 3d": 3, "Pd 4d": 1, "the rest": 6}, "shares_of_the_lowest_empty_state_percent": {"Zr 4d": 47, "Ni 3d": 29, "Sn 5p": 16, "Pd 4d": 7, "the rest": 2}}, "ground_state": {"method": "r²SCAN", "program": "our DFT code", "energy_above_hull_meV_per_atom": 11, "magnetic_order": "none"}, "run_times": {"this_property": ["Our DFT code, r²SCAN single point with density of states (24 atoms, 84 k-points, 416-point k-mesh for the density of states): 3.9 min on 16 vCPUs (AMD EPYC)."]}}